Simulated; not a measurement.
{"formula": "AgRhS2", "space_group": "R-3m", "property": "elastic stiffness", "method": {"name": "r²SCAN, from the stresses under strains of about 1% with the atoms relaxed, at 0 K", "program": "dft", "known_error": "In our tests of r²SCAN on semiconductors and insulators without moments, the bulk modulus was typically 6% from the measured one (167 crystals), and the shear modulus 4%, mostly too high (57)."}, "notes": ["The constants are the independent ones, in Voigt's notation, with x along a and y in the plane of a and b.", "The first three moduli are a polycrystal's, as Hill's means of Reuss's and Voigt's bounds, and they give the sound speeds and the Debye temperature. The hydrostatic bulk modulus is a single crystal's, in the limit of zero pressure. The minimum conductivity is Cahill's estimate of what vibrations alone would carry in the same solid fully disordered, at high temperature, and isn't the crystal's.", "An elastically stable crystal can still have unstable vibrations.", "The remaining notes are on the crystal's structure and ground state.", "r²SCAN puts Cu's and Ag's filled d levels too high, so such a compound's gap is typically 0.6 to 1.1 eV too narrow, and can close."], "caution": "Some of these results are doubtful; see the notes after them.", "structure": {"cell": {"a": 3.534, "c": 21.439}, "sites": [["Ag", "3a", 0, 0, 0], ["Rh", "3b", 0, 0, 0.5], ["S", "6c", 0, 0, 0.1107]], "relaxed_in": "r²SCAN", "starting_structure": "a calculated one from the Open Quantum Materials Database"}, "values": {"bulk_modulus_GPa": 98.5, "shear_modulus_GPa": 25.3, "young_modulus_GPa": 69.9, "poisson_ratio": 0.38, "elastically_stable": true, "elastic_constants_GPa": {"C11": 139, "C12": 56.0, "C13": 70.9, "C33": 253, "C44": 8.6, "C14": -0.7}, "density_g_per_cm3": 5.9, "hydrostatic_bulk_modulus_GPa": 94.0, "bulk_modulus_bounds_GPa": [94.0, 103], "shear_modulus_bounds_GPa": [16.8, 33.9], "universal_anisotropy_index": 5.2, "bulk_over_shear_modulus": 3.89, "young_moduli_along_x_y_z_GPa": [108, 108, 202], "linear_compressibilities_along_x_y_z_per_TPa": [4.65, 4.65, 1.35], "longitudinal_sound_speed_km_per_s": 4.73, "transverse_sound_speed_km_per_s": 2.07, "mean_sound_speed_km_per_s": 2.34, "debye_temperature_K": 259, "minimum_lattice_thermal_conductivity_W_per_m_K": 0.69}, "ground_state": {"method": "r²SCAN", "program": "dft", "energy_above_hull_meV_per_atom": 0, "magnetic_order": "none"}, "notes_on_the_results": {"notes": ["The crystal is so anisotropic that its polycrystal's shear modulus, and what follows from that, is only a rough guide."]}, "run_times": {"this_property": ["r²SCAN relaxation in a fixed cell for the elastic constants, 5 runs (4 atoms, 256 k-points): from 6 s (1 step) to 13 s (4 steps) on 4 vCPUs (AMD EPYC), summing to 52 s."]}}